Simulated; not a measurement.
{"formula": "K2SeI6", "space_group": "I4/m", "property": "orbital make-up of the electronic states", "method": {"name": "r²SCAN+rVV10, with Löwdin's projections of the states", "program": "our DFT code", "known_error": "In our tests on 61 crystals, our DFT code and VASP agreed within 0.05 eV on a centre and 1 point on a share nine times in ten, but another choice of orbitals often changes a share by 10 to 60% of itself, and typically moves a centre by 0.1 eV, or by 0.3 for an early metal's d and 0.7 for a metal's p."}, "notes": ["Our DFT code projects the states on free atoms' orbitals, made orthogonal by Löwdin's method, and our own script averages over energy, so counts and shares are approximate.", "A shell's centre is the mean energy of the middle 80% of its filled states, over all its element's atoms, and its marks are the means around their 10% and 90% points. Its count includes its share of the bonds, so a formally empty shell has one too.", "Energies are from the valence-band top, and states are counted down to −17 eV. A shell may have gaps between its marks, so its centre is a mean and needn't be a level. Weight in a distant band can pull a mark far out, and the centre too.", "The shares of the highest filled and the lowest empty state are means over any states that are degenerate with them. Those within 0.3 eV can differ, since a flatter band nearby can outweigh that state.", "The rest of the states lies in shells that aren't named, such as most elements' outer s, or in no orbital, as between the atoms. Most metals' empty p shells aren't projected on, so their neighbours' counts and shares take in part of that weight.", "These states are calculated without spin–orbit coupling, which would split I 5p and Se 4p.", "The remaining notes are on the crystal's structure and ground state.", "The gap of a halide in r²SCAN+rVV10 is typically 25 to 35% too narrow, by our tests.", "With spin–orbit coupling a gap in r²SCAN+rVV10 is usually too narrow, so it needn't be nearer the real one than the gap without."], "structure": {"cell": {"a": 7.635, "c": 11.921}, "sites": [["K", "4d", 0, 0.5, 0.25], ["Se", "2a", 0, 0, 0], ["I", "4e", 0, 0, 0.2366], ["I", "8h", 0.1993, 0.3117, 0]], "relaxed_in": "r²SCAN+rVV10", "starting_structure": "a calculated one, made by putting other elements into a structure from the Materials Project or the Crystallography Open Database and relaxing it with the learned potential PET-OMat"}, "values": {"filled_shells": {"K 3p": {"electrons_per_atom": 6.0, "centre_eV": -13.07, "lower_mark_eV": -13.1, "upper_mark_eV": -13.0}, "Se 4p": {"electrons_per_atom": 3.6, "centre_eV": null, "lower_mark_eV": null, "upper_mark_eV": -2.8}, "I 5p": {"electrons_per_atom": 5.3, "centre_eV": -1.32, "lower_mark_eV": -3.4, "upper_mark_eV": -0.3}}, "shares_within_0.3_eV_of_the_valence_band_top_percent": {"I 5p": 97, "the rest": 2}, "shares_within_0.3_eV_of_the_conduction_band_bottom_percent": {"I 5p": 55, "Se 4p": 39, "the rest": 6}, "shares_of_the_highest_filled_state_percent": {"I 5p": 98, "the rest": 2}, "shares_of_the_lowest_empty_state_percent": {"I 5p": 55, "Se 4p": 39, "the rest": 6}}, "ground_state": {"method": "r²SCAN+rVV10", "program": "our DFT code", "energy_above_hull_meV_per_atom": 25, "magnetic_order": "none"}, "notes_on_the_results": {"notes": ["Part of Se 4p lies far down, among the s bands, which pull its lower mark down to −8.7 eV, and can pull its centre too, which comes out at −4.55 eV, so neither is given as a value.", "The highest energy at which K 3p holds most of the states is −13.03 eV, and the next band begins 0.90 eV above that."]}, "run_times": {"this_property": ["Our DFT code, r²SCAN+rVV10 single point with density of states (9 atoms, 5×5×5 k-mesh, 10×10×10 k-mesh for the density of states): 20 s on 16 vCPUs (AMD EPYC)."]}}